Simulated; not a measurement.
{"formula": "LiNbO3", "space_group": "R3c", "property": "the electronic and static permittivities, Born charges and optical vibrations at Γ", "method": {"name": "the dielectric response, starting from the crystal as relaxed in r²SCAN+D3", "program": "our DFT code", "run_in": "r²SCAN+D3", "as_run": ["Our DFT code calculated the response to a field and the vibrations at Γ by perturbation theory in r²SCAN+D3, for the relaxed crystal."], "by_quantity": ["birefringence: r²SCAN+D3, of the electrons alone, at long wavelengths; in size", "refractive index: r²SCAN+D3, of the electrons alone, at long wavelengths"], "in_general": "Perturbation theory gives the electronic permittivity and, except in most magnets, the Born charges. Where it can't take the ground state's functional, another stands in. Harmonic vibrations give the ions' part. Against measurements, r²SCAN's electronic permittivity was typically 5% off (HSE06's 2%), at worst 31% high or 66% low, and the top frequency 3%. Across 120 crystals, r²SCAN's static permittivity was typically 4% off below 20, and 21% above. Our DFT code gives the electrons' response and force constants. A repeat uses VASP. Our own scripts take slopes where runs give only forces or Berry phases, impose symmetry and sum rules, find the modes, and apply Gonze and Lee's formulas."}, "notes": ["Our DFT code calculated the response to a field and the vibrations at Γ by perturbation theory in r²SCAN+D3, for the relaxed crystal."], "structure": {"cell": {"a": 5.111, "c": 13.831}, "sites": [["Li", "6a", 0, 0, 0], ["Nb", "6a", 0, 0, 0.2176], ["O", "18b", 0.0426, 0.3444, 0.2808]], "relaxed_in": "r²SCAN+D3", "starting_structure": "a measured one from the Crystallography Open Database"}, "values": {"electronic_permittivity": 4.94, "static_permittivity": 34.1, "refractive_index": 2.222, "birefringence": 0.053, "lowest_optical_vibration_at_Γ_in_cm⁻¹": 159, "highest_vibration_at_Γ_without_the_longitudinal_shift_in_cm⁻¹": 894, "highest_vibration_at_Γ_with_the_longitudinal_shift_in_cm⁻¹": 894}, "notes_on_the_results": {"notes": ["Electronic permittivity ε∞, with the ions held: 5.02 in the plane of a and b and 4.78 along c, with a mean of 4.94. Well below the gap and above the vibrations, the mean gives a refractive index of 2.222, and the birefringence is 0.053, with the lower index for a field along c.", "Born charges in e, as means over directions: Li +1.13, Nb +6.94, O −2.69 (principal values −5.12, −1.57 and −1.38). For a shift and a field along c they are +1.02, +6.53 and −2.52.", "Static permittivity, with the ions free and the cell held: 38.9 in the plane of a and b and 24.6 along c, with a mean of 34.1. Of the 29.2 that the ions add to the mean, 13.4 comes from the vibration at 159 cm⁻¹ (kinetic energy 68% O and 28% Nb), 5.64 from that at 253 cm⁻¹ (70% O and 25% Nb) and 3.63 from that at 272 cm⁻¹ (89% O). The polar vibrations' mean frequency, weighted by what each adds and taken over inverse squares, is 203 cm⁻¹.", "Optical vibrations at Γ, without the longitudinal shift, run from 159 to 894 cm⁻¹, and number 27. The lowest one's kinetic energy is 68% O and 28% Nb, and the highest one's 99% O. With the field that a long polar wave brings, the polar vibrations reach 870 cm⁻¹ at most, so the highest frequency is still the 894 of one that isn't polar."]}, "run_times": {"this_calculation": ["Our DFT code, r²SCAN+D3 DFPT Γ-point phonons, permittivity and Born charges with their ground state (10 atoms, 108 k-points, 144-point k-mesh for the field's response in a reduced basis): 86 s on 16 vCPUs (AMD EPYC)."]}}